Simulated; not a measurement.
{"formula": "Rb2WO4", "space_group": "C2/m", "property": "quasiparticle band gap", "method": {"name": "G₀W₀ from r²SCAN, without phonons or spin–orbit coupling, but for the values that name the coupling", "program": "dft", "known_error": "In our tests on 47 oxides of early transition metals, G₀W₀ from r²SCAN was nearly always too wide: by 0.3 eV on average against ten band gaps, and by 1.2 against 37 edges of absorption. With Ti, V or Cr that is probably partly because our basis is incomplete."}, "notes": ["For the gap with spin–orbit coupling, each band edge is moved as the coupling moves it in r²SCAN.", "Excitons absorb light below this gap: by some tens of meV in a covalent semiconductor, by up to several tenths of an eV in an oxide, and by 1 to 4 eV where molecular ions or separate groups, such as NO₂⁻ or VO₄³⁻, hold them.", "The DFT code gives the quasiparticle levels, and our own scripts extrapolate them in plane waves and k-points and interpolate them onto a denser mesh of k-points.", "Coordinates of k are in the reciprocal axes of the conventional cell."], "values": {"band_gap_eV": 7.31, "gap_type": "indirect", "valence_top_at": "zone-boundary point k = (1, 0, −0.5)", "conduction_bottom_at": "Γ", "least_direct_gap_eV": 7.47, "least_direct_gap_at": "Γ", "numerical_error_eV": 0.1, "quasiparticle_weight_at_valence_top": 0.78, "quasiparticle_weight_at_conduction_bottom": 0.87, "gap_between_the_same_states_in_r²SCAN_eV": 5.22, "gap_between_the_same_states_with_bare_exchange_eV": 13.8, "band_gap_with_spin_orbit_eV": 7.31, "least_direct_gap_with_spin_orbit_eV": 7.47}, "structure": {"cell": {"a": 12.874, "b": 6.27, "c": 7.874, "beta": 115.82}, "sites": [["Rb", "4i", 0.0104, 0, 0.2368], ["Rb", "4i", 0.3444, 0, 0.2553], ["W", "4i", 0.3257, 0, 0.7774], ["O", "4i", 0.1746, 0, 0.6258], ["O", "4i", 0.4097, 0, 0.6472], ["O", "8j", 0.1421, 0.2681, 0.0782]], "relaxed_in": "r²SCAN", "starting_structure": "a measured one from the Crystallography Open Database"}, "ground_state": {"method": "r²SCAN", "program": "dft", "energy_above_hull_meV_per_atom": 0, "band_gap_eV": 5.22, "band_gap_with_spin_orbit_eV": 5.22, "magnetic_order": "none"}, "notes_on_the_results": {"notes": ["On 27 k-points, with the screening and the empty bands cut off at 100 eV, G₀W₀'s gap is an unconverged 6.68 eV. Extrapolating the mesh, from 12 and 27 points, changes that by 0.00 eV. Extrapolating the basis, by runs with harder PAW files and cutoffs of up to 260 eV on a coarser mesh, and by a remainder that is fitted to higher cutoffs in small cells, changes it by +0.63 eV. An edge lies between the mesh's points, where the correction is interpolated. The numerical error is about ±0.10 eV, mostly from the basis.", "Spin–orbit coupling changes r²SCAN's gap by under 0.02 eV."]}, "run_times": {"this_property": ["G₀W₀@r²SCAN quasiparticle energies with their ground state, 4 runs (14 atoms): from 12 s (3 k-points, 706 bands, 100 eV screening cutoff) to 59 s (3 k-points, 769 bands, 105 eV screening cutoff) on 4 vCPUs (Intel Xeon), summing to 2.7 min.", "G₀W₀@r²SCAN quasiparticle energies with their ground state, 2 runs (14 atoms): 43 s (3×3×3 k-mesh, 706 bands, 100 eV screening cutoff) and 85 s (3 k-points, 2,793 bands, 260 eV screening cutoff) on 16 vCPUs (Intel Xeon).", "r²SCAN single point with band energies (14 atoms, 36 k-points, bands at 12 k-points): 17 s on 4 vCPUs (Intel Xeon).", "r²SCAN+SOC single point with band energies (14 atoms, 36 k-points, with a search for the band edges over many further k-points): 20 s on 16 vCPUs (Intel Xeon).", "Together these used 51 vCPU-minutes."]}}